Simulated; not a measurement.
{"subject": "Diffusion of one Rh adatom at an A step (with a square microfacet), with Mg in every second site of its edge, of Rh(111)", "series": ["Rh adatoms at an A step (with a square microfacet) of Rh(111), with a solute in its edge, in which the solute changes"], "substrate": "The cell has Mg₂Rh₇₈ and one adatom, in 10.69 × 11.02 Å at 90°, and is 24.1 Å high. It was cut from the fcc crystal (a = 3.780 Å in PBEsol), with close-packed rows along x, and its lowest 40 atoms are held. The slab is the vicinal (3 2 2) face, whose straight steps have no kinks and lie only four or five rows apart. The added element's arrangement is a chosen model, and wasn't compared with others, such as mixed, clustered or misfitted ones. The clean slab was relaxed in each semilocal method, also from one random shake, which found nothing lower by over 0.02 eV. No other reconstruction was tried, whatever the real face does.", "method": {"PBEsol": "Plane-wave PAW in the DFT code, with a cutoff of 420 eV (the middle of a smooth one), 3 × 3 k-points centred on Γ, Gaussian smearing of 0.15 eV extrapolated to zero, and a dipole correction. Spin is collinear, with a free moment. Each site and saddle is converged to 0.03 eV/Å on DFT's own forces, and each saddle's DFT curvature along its path is negative or nearly zero, unless a doubt says otherwise. Forces had an SCF tolerance of 1e-6 eV an atom, which is looser than the default. Each energy had the default, and the program's search for lower electronic states. In a magnetic slab that search keeps the order of the slab's moments.", "r²SCAN+rVV10": "Converged in the same way at its own lattice constant (+0.2%), with a cutoff of 450 eV. Its points began at PBEsol's, and it had no search of its own for other sites or paths.", "RPBE": "Converged in the same way at its own lattice constant (+1.9%), with a cutoff of 420 eV. Its points began at PBEsol's, and it had no search of its own for other sites or paths.", "search": "The learned potential PET-MAD-S v1.6.0, corrected to this case's 45 PBEsol points, proposed the structures. From 22 unlike places it found 7 sites and traced 6 paths between sites, and 4 exchanges with one surface atom, of which DFT followed the lowest if it came within about 0.6 eV of the hops. Every energy here is DFT's, but which sites a saddle joins, and the stability of each point in other directions, rest on that corrected potential.", "left_out": "The energies have no zero-point or thermal part, and no spin–orbit coupling. The cell is neutral, and the surface has no defects but those named."}, "known_errors": ["Against 5 measured barriers along steps, r²SCAN+rVV10's median error is 35% (0.27 eV), and against 10 measured Ehrlich–Schwoebel barriers it is 0.15 eV (120% of their mean size), with 0.68 eV the worst. PBEsol's are 39% and 136%, and RPBE's 30% and 98%. Always guessing the median measured value would err by 18% and 0.05 eV (44%), so both miss our marks. It was noticed afterwards that one measured descent probably counts from a trap at the step's brink. Counted so, r²SCAN+rVV10's median error falls to 0.10 eV (85%), which still misses. Real steps have kinks, at which descent can be easier. On flat faces, mostly of metals, r²SCAN+rVV10's barriers have a median error of 26% against 87 measurements, which misses our mark of 20%.", "Against 26 measured adsorption energies of metal atoms, nearly all on metals, r²SCAN+rVV10's median error is 26% (0.53 eV; always guessing the measured median gives 15%), and it binds too strongly in 21. That misses our mark of 10%.", "A harder search from other starts, begun on another potential, was made for 7 random cases of this sort (1 slower one had not ended, and may do worse). It changed none of 27 barriers by over 0.03 eV, and 1 more had a value in only one of the searches. Rearranged structures are only met by chance, and it met one over 0.1 eV below the usual search's lowest in none of those cases.", "In 4 random cases at steps, one more layer with a finer k-mesh and more vacuum changed barriers by a mean of 0.02 eV (4% of their mean size) and at most 0.05 eV, and adsorption energies by a mean of 0.01 eV (1% or less of their mean size) and at most 0.01 eV. It changed one case's Ehrlich–Schwoebel barriers by more, from +0.09 to -0.06 eV by a hop, and from -0.07 to -0.16 by exchange. Wider terraces weren't tried. "], "meanings": "An adsorption energy is from the clean slab and the free atom, and is negative where the atom binds. The terrace's hop runs along the step, between the first and second rows behind the edge's own. A barrier for descending counts from the lowest site at the brink, or from the terrace's if the brink has none. An Ehrlich–Schwoebel barrier is the descent's saddle less that of the terrace's hop. In an exchange the adatom takes the place of an atom of the edge, and pushes it out to the step's foot. Exchange on the terrace and along the foot isn't covered, though on some (100) faces it is the terrace's easier move.", "doubts": ["Some of these results are doubtful; see the notes after them."], "energies_eV": {"barrier for hopping on the terrace": {"PBEsol": 0.188, "RPBE": 0.168}, "barrier for hopping along the step's foot": {"PBEsol": 0.884, "r²SCAN+rVV10": 0.825, "RPBE": 0.755}, "barrier for descending by a hop": {"PBEsol": 1.344, "r²SCAN+rVV10": 1.118, "RPBE": 0.993}, "Ehrlich–Schwoebel barrier, by a hop": {"PBEsol": 1.0, "r²SCAN+rVV10": 0.873, "RPBE": 0.679}, "barrier for descending by exchange": {"PBEsol": 0.23, "r²SCAN+rVV10": 0.185, "RPBE": 0.169}, "Ehrlich–Schwoebel barrier, by exchange": {"PBEsol": -0.115, "r²SCAN+rVV10": -0.06, "RPBE": -0.144}, "energy at the step's foot, from the terrace": {"PBEsol": -1.194, "r²SCAN+rVV10": -1.076, "RPBE": -0.995}, "adsorption energy at the step's foot": {"PBEsol": -6.181, "r²SCAN+rVV10": -5.352, "RPBE": -4.682}, "adsorption energy in the rearranged structure": {"PBEsol": -6.927}}, "agreement_between_methods": ["The barrier for hopping along the step's foot spans 0.129 eV among these 3 methods, or 16% of their mean size.", "The adsorption energy at the step's foot spans 1.499 eV among these 3 methods, or 28% of their mean size.", "Of descent by a hop and descent by exchange, descent by exchange is lower in PBEsol, r²SCAN+rVV10 and RPBE.", "They agree on the sign of each energy that more than one of them gives."], "rates_per_second": {"about": "At 25, 100, 250 and 400 °C, for crossing one copy of that saddle from the site that its barrier counts from, by transition-state theory with no tunnelling or recrossing. Every method takes PBEsol's prefactors, which treat the adatom alone, on a held slab, as a quantum harmonic oscillator. The prefactors haven't been checked against measurements, and an error of 0.1 eV in a barrier changes a rate 49-fold at 25 °C and 5.6-fold at 400 °C.", "hopping on the terrace": {"prefactor": "2.3e12, 2.3e12, 2.3e12, 2.3e12 (from vibrations of 2.8, 2.9 and 5.8 THz at the site, and 3.4 and 5.9 THz across the saddle)", "note": "The barrier is under 3 kT from 400 °C in RPBE. The motion is then no longer by separate hops, and the rate is only a scale.", "PBEsol": "1.5e9, 6.6e9, 3.5e10, 8.9e10", "r²SCAN+rVV10": "2.2e8, 1.4e9, 1.2e10, 3.8e10", "RPBE": "3.3e9, 1.2e10, 5.5e10, 1.3e11", "fastest_over_slowest": "15, 8.5, 4.6, 3.3"}, "hopping along the step's foot": {"prefactor": "4.1e12, 4.1e12, 4.0e12, 4.0e12 (from vibrations of 3.1, 3.9 and 5.5 THz at the site, and 3.1 and 5.4 THz across the saddle)", "PBEsol": "4.7e-3, 4.7e0, 1.2e4, 9.7e5", "r²SCAN+rVV10": "4.6e-2, 2.9e1, 4.5e4, 2.7e6", "RPBE": "7.1e-1, 2.6e2, 2.1e5, 9.0e6", "fastest_over_slowest": "1.5e2, 55, 17, 9.2"}, "descending by a hop": {"prefactor": "2.6e12, 2.6e12, 2.6e12, 2.6e12 (from vibrations of 2.5, 2.5 and 6.2 THz at the site, and 2.5 and 5.8 THz across the saddle)", "PBEsol": "5.1e-11, 1.9e-6, 3.0e-1, 2.3e2", "r²SCAN+rVV10": "3.3e-7, 2.1e-3, 4.5e1, 1.1e4", "RPBE": "4.3e-5, 1.0e-1, 7.1e2, 9.7e4", "fastest_over_slowest": "8.6e5, 5.5e4, 2.4e3, 4.2e2"}, "descending by exchange": {"prefactor": "2.3e12, 2.3e12, 2.3e12, 2.3e12 (assumed to be that for hopping on the terrace, so these rates may be tenfold off or more)", "note": "The barrier is under 3 kT from 400 °C in RPBE. The motion is then no longer by separate hops, and the rate is only a scale.", "PBEsol": "2.9e8, 1.8e9, 1.4e10, 4.3e10", "r²SCAN+rVV10": "1.7e9, 7.2e9, 3.7e10, 9.4e10", "RPBE": "3.2e9, 1.2e10, 5.3e10, 1.2e11", "fastest_over_slowest": "11, 6.7, 3.9, 2.9"}}, "sites_and_saddles_in_PBEsol": {"terrace site": {"nearest_neighbours_A": "1 Rh at 2.44, 2 Rh at 2.45", "distance_beyond_the_edge's_row_A": -3.03, "height_over_the_edge's_row_A": 1.91, "most_displaced_atom_of_the_slab": "Rh, by 0.10 Å", "adatom's_Bader_charge_e": -0.05, "adatom's_Hirshfeld_moment_muB": 0.0, "change_in_the_work_function_eV": -0.28, "atoms_around_the_adatom_A": "Rh 0.00 0.00 0.00; Rh 0.00 1.19 -2.12; Rh -1.40 -1.17 -1.63; Rh 1.40 -1.17 -1.63; Rh 2.68 1.12 -2.11; Rh -2.68 1.12 -2.11; Mg 0.00 -3.49 -1.03; Rh 0.00 -0.84 -3.93"}, "saddle on the terrace": {"energy_over_the_terrace_site_eV": 0.188, "nearest_neighbours_A": "1 Rh at 2.39, 1 Rh at 2.40, 1 Rh at 2.84", "distance_beyond_the_edge's_row_A": -3.4, "height_over_the_edge's_row_A": 1.94, "most_displaced_atom_of_the_slab": "Rh, by 0.15 Å", "adatom's_Bader_charge_e": -0.02, "adatom's_Hirshfeld_moment_muB": 0.0, "change_in_the_work_function_eV": -0.28, "adatom's_rough_share_of_the_motion_along_the_path": 0.96, "atoms_around_the_adatom_A": "Rh 0.00 0.00 0.00; Rh -0.79 0.84 -2.10; Rh 0.65 -1.59 -1.67; Rh 1.87 0.72 -2.00; Rh -2.03 -1.45 -1.60; Rh 3.28 -1.49 -1.64; Rh 0.57 3.03 -2.54; Rh -0.75 -3.73 -1.22; Rh -3.45 0.74 -2.08; Rh -0.77 -1.21 -3.91"}, "site at the brink": {"energy_over_the_terrace_site_eV": -0.156, "nearest_neighbours_A": "1 Rh at 2.45, 2 Rh at 2.48", "distance_beyond_the_edge's_row_A": -1.45, "height_over_the_edge's_row_A": 1.98, "most_displaced_atom_of_the_slab": "Rh, by 0.05 Å", "adatom's_Bader_charge_e": -0.12, "adatom's_Hirshfeld_moment_muB": 0.0, "change_in_the_work_function_eV": -0.22, "atoms_around_the_adatom_A": "Rh 0.00 0.00 0.00; Rh 0.00 -1.81 -1.64; Rh -1.35 0.44 -2.03; Rh 1.35 0.44 -2.03; Mg -2.65 -1.91 -1.39; Mg 2.65 -1.91 -1.39; Rh 0.00 2.67 -2.50"}, "saddle of the descent by a hop": {"energy_over_the_terrace_site_eV": 1.188, "nearest_neighbours_A": "1 Rh at 2.27, 1 Mg at 2.57", "distance_beyond_the_edge's_row_A": 0.98, "height_over_the_edge's_row_A": 1.86, "most_displaced_atom_of_the_slab": "Mg, by 0.15 Å", "adatom's_Bader_charge_e": -0.39, "adatom's_Hirshfeld_moment_muB": 0.76, "cell's_moment_muB": 1.1, "change_in_the_work_function_eV": -0.1, "adatom's_rough_share_of_the_motion_along_the_path": 0.96, "atoms_around_the_adatom_A": "Rh 0.00 0.00 0.00; Rh -0.81 0.64 -2.02; Mg 1.91 0.40 -1.67; Rh 0.51 2.83 -2.43; Mg -3.46 0.44 -1.76; Rh -0.84 -1.44 -3.68"}, "saddle of the descent by exchange": {"energy_over_the_terrace_site_eV": 0.073, "nearest_neighbours_A": "1 Rh at 2.37, 1 Mg at 2.50, 1 Rh at 2.50", "distance_beyond_the_edge's_row_A": -0.9, "height_over_the_edge's_row_A": 1.82, "most_displaced_atom_of_the_slab": "Mg, by 0.44 Å", "adatom's_Bader_charge_e": -0.41, "adatom's_Hirshfeld_moment_muB": 0.0, "change_in_the_work_function_eV": -0.14, "adatom's_rough_share_of_the_motion_along_the_path": 0.72, "atoms_around_the_adatom_A": "Rh 0.00 0.00 0.00; Rh 0.37 1.10 -2.07; Mg -1.14 -1.76 -1.36; Rh 1.57 -1.18 -1.55; Rh -2.26 0.93 -1.96; Rh 3.04 1.00 -2.02; Rh 0.37 -1.02 -3.80; Rh -0.98 3.24 -2.46"}, "site at the step's foot": {"energy_over_the_terrace_site_eV": -1.194, "nearest_neighbours_A": "1 Rh at 2.49, 1 Rh at 2.53, 1 Rh at 2.56, 1 Rh at 2.62, 1 Mg at 2.67", "distance_beyond_the_edge's_row_A": 2.32, "height_over_the_edge's_row_A": -0.05, "most_displaced_atom_of_the_slab": "Mg, by 0.12 Å", "adatom's_Bader_charge_e": -0.29, "adatom's_Hirshfeld_moment_muB": 0.0, "change_in_the_work_function_eV": -0.03, "atoms_around_the_adatom_A": "Rh 0.00 0.00 0.00; Rh -1.27 0.25 -2.13; Rh -1.14 2.22 -0.40; Rh 1.44 0.25 -2.10; Rh 0.10 -2.01 -1.68; Mg 1.53 2.19 -0.10; Rh 0.12 2.53 -2.61; Rh -2.57 -2.02 -1.71; Rh 2.79 -2.01 -1.71"}, "saddle along the step's foot": {"energy_over_the_terrace_site_eV": -0.31, "nearest_neighbours_A": "1 Rh at 2.41, 1 Rh at 2.48, 1 Rh at 2.70, 1 Mg at 2.75", "distance_beyond_the_edge's_row_A": 2.9, "height_over_the_edge's_row_A": -0.17, "most_displaced_atom_of_the_slab": "Rh, by 0.11 Å", "adatom's_Bader_charge_e": -0.27, "adatom's_Hirshfeld_moment_muB": 0.0, "change_in_the_work_function_eV": -0.04, "adatom's_rough_share_of_the_motion_along_the_path": 0.93, "atoms_around_the_adatom_A": "Rh 0.00 0.00 0.00; Rh 0.31 0.88 -2.23; Rh -1.08 -1.45 -1.71; Rh 1.61 -1.40 -1.65; Mg 0.30 2.73 -0.13; Rh -2.36 0.84 -2.03; Rh 2.98 0.86 -2.07; Rh -2.36 2.87 -0.39; Rh 0.29 -3.69 -1.25; Rh 2.98 2.88 -0.40; Rh 0.30 -1.10 -4.01; Rh -1.04 3.12 -2.60"}, "rearranged structure": {"energy_over_the_terrace_site_eV": -1.939, "nearest_neighbours_A": "1 Rh at 2.59, 2 Rh at 2.60, 3 Rh at 2.61, 1 Rh at 2.66, 1 Mg at 2.76", "distance_beyond_the_edge's_row_A": -0.02, "height_over_the_edge's_row_A": 0.0, "most_displaced_atom_of_the_slab": "Mg, by 2.60 Å, with its neighbours 1 Rh at 2.65, 1 Rh at 2.66, 1 Rh at 2.71, 1 Rh at 2.74, 1 Rh at 2.76 Å", "adatom's_Bader_charge_e": -0.3, "adatom's_Hirshfeld_moment_muB": 0.0, "change_in_the_work_function_eV": -0.14, "atoms_around_the_adatom_A": "Rh 0.00 0.00 0.00; Rh -2.59 -0.03 0.00; Rh 1.36 0.21 -2.21; Rh -1.34 0.21 -2.22; Rh 1.35 2.20 -0.41; Rh 2.61 -0.01 0.02; Rh -1.34 2.21 -0.41; Rh -0.02 -2.05 -1.70; Mg 1.32 -2.36 0.57; Rh 0.01 2.50 -2.67; Rh -2.67 -2.06 -1.66; Rh 2.71 -2.05 -1.68"}}, "clean_surface": {"work_function_eV": {"PBEsol": 4.67, "r²SCAN+rVV10": 4.64, "RPBE": 4.41}, "largest_Hirshfeld_moment_of_an_atom_muB": {"PBEsol": 0.0, "r²SCAN+rVV10": 0.77, "RPBE": 0.0}}, "free_atom": {"moment_muB": {"PBEsol": 3.0, "r²SCAN+rVV10": 3.0, "RPBE": 3.0}}, "notes_on_the_results": {"doubts": ["The search met a structure in which the atom has gone beneath the surface, or displaced or reacted with its atoms, and which is 0.75 eV lower in PBEsol. So any barriers are those of a metastable adatom. In PBEsol that structure is the exchange's end.", "For the site at the brink, the program warned in r²SCAN+rVV10 that it couldn't confirm the electronic state as the lowest.", "The clean slab is magnetic in r²SCAN+rVV10 (up to 0.77 μB on an atom), but not in PBEsol and RPBE. That magnetism may be an error of the functional, which its values then carry."]}, "run_times": ["r²SCAN+rVV10 relaxation of a bulk metal in the DFT code (1 atoms): 9 s on 8 vCPUs (AMD EPYC).", "r²SCAN+rVV10 relaxation of a clean slab (80 atoms): 4,279 s on 16 vCPUs (Intel Xeon).", "PBEsol relaxation of a bulk metal in the DFT code (1 atoms): 8 s on 8 vCPUs (AMD EPYC).", "PBEsol relaxation of a clean slab, 2 runs (80 atoms): 157 to 389 s each on 16 vCPUs (AMD EPYC, Intel Xeon).", "search for sites and paths on the learned potential PET-MAD-S v1.6.0 (81 atoms): 1,047 s on 8 vCPUs (AMD EPYC).", "PBEsol single points that steer the search in the DFT code, 11 runs (81 atoms): 99 to 476 s each on 16 vCPUs (AMD EPYC, Intel Xeon).", "search for sites and paths on the learned potential PET-MAD-S v1.6.0, corrected to the DFT points so far, 4 runs (81 atoms): 260 to 515 s each on 8 vCPUs (AMD EPYC, Intel Xeon).", "PBEsol points that settle a minimum, and its search for lower states, in the DFT code, 6 runs (81 atoms): 363 to 886 s each on 16 vCPUs (AMD EPYC, Intel Xeon).", "PBEsol points that settle a saddle, and its search for lower states, in the DFT code, 5 runs (81 atoms): 529 to 1,326 s each on 16 vCPUs (AMD EPYC, Intel Xeon).", "PBEsol single point of a clean slab, with the search for lower states, in the DFT code (80 atoms): 592 s on 16 vCPUs (Intel Xeon).", "PBEsol states of a free atom in the DFT code (1 atoms): 15 s on 8 vCPUs (AMD EPYC).", "PBEsol single points for the adatom's vibrations in the DFT code, 6 runs (81 atoms): 167 to 1,414 s each on 16 vCPUs (AMD EPYC, Intel Xeon).", "r²SCAN+rVV10 single point of a clean slab, with the search for lower states, in the DFT code (80 atoms): 707 s on 16 vCPUs (Intel Xeon).", "r²SCAN+rVV10 states of a free atom in the DFT code (1 atoms): 35 s on 8 vCPUs (AMD EPYC).", "r²SCAN+rVV10 points that settle a minimum, and its search for lower states, in the DFT code, 3 runs (81 atoms): 1,002 to 2,792 s each on 16 vCPUs (AMD EPYC, Intel Xeon).", "r²SCAN+rVV10 points that settle a saddle, and its search for lower states, in the DFT code, 5 runs (81 atoms): 898 to 1,334 s each on 16 vCPUs (AMD EPYC).", "RPBE relaxation of a bulk metal in the DFT code (1 atoms): 8 s on 8 vCPUs (AMD EPYC).", "RPBE relaxation of a clean slab, 2 runs (80 atoms): 243 to 394 s each on 16 vCPUs (AMD EPYC, Intel Xeon).", "RPBE single point of a clean slab, with the search for lower states, in the DFT code (80 atoms): 457 s on 16 vCPUs (AMD EPYC).", "RPBE states of a free atom in the DFT code (1 atoms): 13 s on 8 vCPUs (AMD EPYC).", "RPBE points that settle a minimum, and its search for lower states, in the DFT code, 3 runs (81 atoms): 508 to 692 s each on 16 vCPUs (AMD EPYC).", "RPBE points that settle a saddle, and its search for lower states, in the DFT code, 5 runs (81 atoms): 563 to 741 s each on 16 vCPUs (AMD EPYC, Intel Xeon)."]}